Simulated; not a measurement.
{"formula": "ZrTa2Ga4", "space_group": "I4/mmm", "property": "optical response and colour of a metal", "method": {"name": "r²SCAN", "program": "dft", "known_error": "In our tests on 21 metals, its reflectance near 633 nm missed the measured one by 4 percentage points in the median, but by 19 to 28 in copper, TiN and AuAl₂, and in an earlier test by 38 in VN."}, "notes": ["The spectrum is that of independent particles, without local fields or spin–orbit coupling. The free electrons' damping isn't calculated, but taken as 0.1 eV. The transitions between bands are smeared by 0.1 eV, and their lifetimes, which would smooth peaks and dips, are left out.", "A reflectance is a flat surface's at normal incidence, and the colour is that of its mirror reflection in daylight. They and ε are means over polarisations. The film is free-standing and has that mean ε, and the sunlight is AM1.5G. The sphere is far smaller than the wavelength, and a value for a range is a mean over photon energy. The dip is the lowest clear local minimum from 390 to 750 nm, and its place is only rough.", "The lowest plasmon is taken as the first energy at which ε₁ rises through zero with an ε₂ under 2, or under 5 if that zero is sharp. The strongest peak of energy loss can lie far higher. Over 8 eV ε₁ often grazes zero, so the plasmon can be many eV wide, and another zero could have counted. Its energy hasn't been tested against measurement."], "structure": {"cell": {"a": 6.571, "c": 5.488}, "sites": [["Zr", "2a", 0, 0, 0], ["Ta", "4d", 0, 0.5, 0.25], ["Ga", "8h", 0.3041, 0.3041, 0]], "relaxed_in": "r²SCAN", "starting_structure": "a guess, made by putting other elements into another crystal's structure, and relaxing or resizing it with learned potentials"}, "values": {"unscreened_plasma_energy_of_free_electrons_eV": 2.59, "least_unscreened_plasma_energy_over_polarisations_eV": 2.49, "polarisation_of_plasmon_and_onset": "none, as they are those of the mean ε", "lowest_plasmon_eV": 16.95, "interband_onset_eV": null, "reflectance_percent": {"450 nm": 51, "550 nm": 46, "633 nm": 53, "650 nm": 54}, "permittivity_at_633_nm": {"ε1": 2.2, "ε2": 19}, "dip_in_reflectance": {"wavelength_nm": 520, "reflectance_percent": 46}, "interband_ε2": {"0.5 eV": 60, "0.75 eV": 49, "1 eV": 33, "1.25 eV": 29, "1.5 eV": 28, "2 eV": 18, "3 eV": 18, "5 eV": 12}, "colour_CIELAB": {"L*": 75, "a*": 5, "b*": -3, "C*": 6}, "sunlight_absorbed_by_an_opaque_piece_percent": 45, "daylight_through_a_10_nm_film_percent": 25, "width_of_hyperbolic_range_eV": 0.0, "absorption_of_a_small_sphere_in_water_um2_per_um3": {"400 to 700 nm": 12, "700 to 1350 nm": 4.4}, "mean_interband_ε2_from_800_to_2500_nm": 38}, "ground_state": {"method": "r²SCAN", "program": "dft", "energy_above_hull_meV_per_atom": 39, "magnetic_order": "none"}, "notes_on_the_results": {"notes": ["The free electrons' plasma energy is 2.59 eV (2.6 across c and 2.5 along c). The mean ε₁ first rises through zero at 0.32 eV, but with an ε₂ of 86 that is too damped to count as a plasmon. The lowest zero that is sharp, or has little loss, is the plasmon at 16.95 eV.", "Up to 8 eV, the mean ε₂ of the transitions between bands has local peaks of 21 at 2.8 eV and 15 at 4.6 eV. It is already over 1 at 0.3 eV, the lowest energy that is looked at, so no onset is given. A clear window, in which it stays under 1 just above the plasmon, is looked for only where the plasmon lies under 5 eV.", "At 633 nm, by axis, ε is −1.6 + 19i across c and 9.9 + 20i along c. Depending on the polarisation, it reflects 55% across c and 49% along c, a contrast of 6 points.", "The absorption of a small sphere of it in water has no strong, clear peak between 0.5 and 5 eV, but rises to 41 μm² per μm³ by 5 eV. The sphere's plasmon needs ε₁ near −3.5 and a small ε₂.", "From 5.29 eV to 5.92 eV, ε₁ is negative for one polarisation and positive for another, and that is the widest of several such stretches. But to count as hyperbolic it has to be larger in size than ε₂ in both, and no such range is 0.05 eV wide. Within that stretch it comes nearest at 5.48 eV, where ε is 0.88 + 10i across c and −4.9 + 9.9i along c."]}, "run_times": {"this_property": ["r²SCAN single point with independent-particle optics (7 atoms, 8×8×8 k-mesh, 97 bands, k·p interpolation between the k-points): 70 s on 4 vCPUs (AMD EPYC)."]}}